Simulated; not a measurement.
{"formula": "Ca2AlNbO6", "space_group": "I4/m", "property": "spin–orbit splittings at the band edges", "method": {"name": "r²SCAN with spin–orbit coupling", "program": "dft", "known_error": "In our tests on 11 semiconductors with no atom heavier than tellurium, r²SCAN's split-off energies were typically 5% under the measured ones (in Carrier and Wei, arXiv:cond-mat/0403409), while its gaps are usually too narrow, and its spin splittings have had only one test against measurement (Sakano et al., arXiv:1205.3005)."}, "notes": ["The bands, and so the gap, were made self-consistent with spin–orbit coupling, with no atom moved.", "The crystal has an inversion, which with time reversal keeps every level twofold, so no band's spins are split.", "Coordinates of k are in the reciprocal axes of the conventional cell.", "The remaining notes are on the crystal's structure and ground state.", "In a wide-gap oxide of Ti, V, Nb, Ta, Mo or W, the gap in r²SCAN is typically 0 to 15% below the measured edge of absorption, by our tests."], "caution": "Some of these results are doubtful; see the notes after them.", "values": {"r²SCAN_gap_without_the_coupling_eV": 3.84, "r²SCAN_gap_with_the_coupling_eV": 3.81, "valence_top_at": "near k = (0.29, 0.28, 0.01)", "conduction_bottom_at": "Γ", "valence_spin_splitting_meV": 0, "valence_spin_splitting_coefficient_α_eV_Å": 0, "conduction_spin_splitting_meV": 0, "conduction_spin_splitting_coefficient_α_eV_Å": 0}, "structure": {"cell": {"a": 5.359, "c": 7.725}, "sites": [["Ca", "4d", 0, 0.5, 0.25], ["Al", "2a", 0, 0, 0], ["Nb", "2b", 0, 0, 0.5], ["O", "4e", 0, 0, 0.2447], ["O", "8h", 0.1911, 0.2988, 0]], "relaxed_in": "r²SCAN", "starting_structure": "a calculated one, made by putting other elements into a structure from the Materials Project or the Crystallography Open Database and relaxing it with the learned potential PET-OMat"}, "ground_state": {"method": "r²SCAN", "program": "dft", "energy_above_hull_meV_per_atom": 15, "magnetic_order": "none"}, "notes_on_the_results": {"notes": ["Without the coupling, the conduction edge at Γ has three levels within 216 meV. With it, the second pair of levels there lies 56 meV higher than the first, and the third 264 meV higher. The closest fit to one threefold level has a split-off energy of 104 meV, with the reverse of the coupling's sign in p orbitals. That doesn't count as a value, since unrelated levels can fit an energy so far under their spread by chance.", "Without the coupling, the valence edge isn't a threefold level that lies clear of the other bands, so it gets no split-off energy.", "The remaining notes are on the crystal's structure and ground state.", "The crystal lies 15 meV per atom above another structure of this formula, one from Alexandria in space group P2_1/c."]}, "run_times": {"this_property": ["r²SCAN+SOC single point with band energies (10 atoms, 75 k-points, with a search for the band edges over many further k-points): 9 s on 16 vCPUs (AMD EPYC)."]}}